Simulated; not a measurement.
{"formula": "Sn2SbAs", "space_group": "R3m", "property": "optical response and colour of a metal", "method": {"name": "r²SCAN+rVV10", "program": "dft", "known_error": "In our tests on 21 metals, its reflectance near 633 nm missed the measured one by 4 percentage points in the median, but by 19 to 28 in copper, TiN and AuAl₂, and in an earlier test by 38 in VN."}, "notes": ["The spectrum is that of independent particles, without local fields or spin–orbit coupling. The free electrons' damping isn't calculated, but taken as 0.1 eV. The transitions between bands are smeared by 0.1 eV, and their lifetimes, which would smooth peaks and dips, are left out.", "A reflectance is a flat surface's at normal incidence, and the colour is that of its mirror reflection in daylight. They and ε are means over polarisations. The film is free-standing and has that mean ε, and the sunlight is AM1.5G. The sphere is far smaller than the wavelength, and a value for a range is a mean over photon energy.", "The lowest plasmon is taken as the first energy at which ε₁ rises through zero with an ε₂ under 2, or under 5 if that zero is sharp. The strongest peak of energy loss can lie far higher. Over 8 eV ε₁ often grazes zero, so the plasmon can be many eV wide, and another zero could have counted. Its energy hasn't been tested against measurement."], "structure": {"cell": {"a": 4.049, "c": 22.082}, "sites": [["Sn", "3a", 0, 0, 0], ["Sn", "3a", 0, 0, 0.1804], ["Sb", "3a", 0, 0, 0.4219], ["As", "3a", 0, 0, 0.5932]], "relaxed_in": "r²SCAN+rVV10", "starting_structure": "a calculated one from the Alexandria database"}, "values": {"unscreened_plasma_energy_of_free_electrons_eV": 6.05, "least_unscreened_plasma_energy_over_polarisations_eV": 5.45, "polarisation_of_plasmon_and_onset": "along c", "lowest_plasmon_eV": 15.19, "interband_onset_eV": null, "reflectance_percent": {"450 nm": 74, "550 nm": 71, "633 nm": 72, "650 nm": 72}, "permittivity_at_633_nm": {"ε1": -20, "ε2": 37}, "interband_ε2": {"0.5 eV": 64, "0.75 eV": 78, "1 eV": 63, "1.25 eV": 60, "1.5 eV": 48, "2 eV": 35, "3 eV": 15, "5 eV": 4.8}, "plasmonic_quality_−ε1/ε2_at_633_nm": 0.55, "colour_CIELAB": {"L*": 88, "a*": 1, "b*": -1, "C*": 2}, "sunlight_absorbed_by_an_opaque_piece_percent": 27, "daylight_through_a_10_nm_film_percent": 12, "width_of_hyperbolic_range_eV": 0.0, "absorption_of_a_small_sphere_in_water_um2_per_um3": {"400 to 700 nm": 7.9, "700 to 1350 nm": 2.8}, "mean_interband_ε2_from_800_to_2500_nm": 63}, "ground_state": {"method": "r²SCAN+rVV10", "program": "dft", "energy_above_hull_meV_per_atom": 89, "magnetic_order": "none"}, "notes_on_the_results": {"notes": ["The free electrons' plasma energy is 6.05 eV (5.5 across c and 7.1 along c). The plasmon is given for light polarised along c, where the crystal conducts best. That polarisation's ε₁ first rises through zero at 0.65 eV, but with an ε₂ of 111 that is too damped to count as a plasmon. The lowest zero that is sharp, or has little loss, is the plasmon at 15.19 eV.", "Up to 8 eV, the mean ε₂ of the transitions between bands has a local peak of 81 at 0.8 eV. For light polarised along c, the ε₂ of the transitions between bands is already over 1 at 0.3 eV, the lowest energy that is looked at, so no onset is given. A clear window, in which it stays under 1 just above the plasmon, is looked for only where the plasmon lies under 5 eV.", "At 633 nm, by axis, ε is −8.8 + 36i across c and −43 + 37i along c. Depending on the polarisation, it reflects 67% across c and 83% along c, a contrast of 16 points.", "The absorption of a small sphere of it in water has no strong, clear peak between 0.5 and 5 eV, but rises to 94 μm² per μm³ by 5 eV. The sphere's plasmon needs ε₁ near −3.5 and a small ε₂.", "From 1.12 eV to 1.26 eV, ε₁ is negative for one polarisation and positive for another, and that is the widest of several such stretches. But to count as hyperbolic it has to be larger in size than ε₂ in both, and no such range is 0.05 eV wide. Within that stretch it comes nearest at 1.20 eV, where ε is 1.3 + 44i across c and −39 + 95i along c."]}, "run_times": {"this_property": ["r²SCAN+rVV10 single point with independent-particle optics (4 atoms, 578 k-points, 289-point k-mesh for the optics, 60 bands, k·p interpolation between the k-points): 40 s on 4 vCPUs (AMD EPYC)."]}}